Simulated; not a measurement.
{"formula": "ZnGeSb2", "space_group": "I-42d", "property": "phonon spectrum", "method": {"name": "harmonic phonons by finite displacements in r²SCAN+rVV10", "program": "The DFT code for the forces and phonopy 4.13 for the dynamical matrices, with our own scripts for the force constants, their interpolation and the sums", "known_error": "In our tests of r²SCAN on insulators without moments, the highest optical frequency at Γ, without any longitudinal shift, was typically 1.3% from the measured one (91 crystals) and the entropy at 298 K 1.2% (62), with nine in ten within about 6 and 4%, but one soft polar mode was 30% too low. Those tests had phonopy's usual interpolation, and not this one, which hasn't been tested against measurement. It's least sure for the softest sound waves, which it can make too stiff or too soft, and so for the displacements, above all in layers, chains or molecules."}, "notes": ["The force constants are from frozen waves at 4 distinct wavevectors, on a superlattice that is at least 12 Å across.", "The band gap in r²SCAN+rVV10 is too small for Born charges, so the LO–TO splitting is left out near Γ, and the top of each band of modes may be too low. So may the highest frequency, and any gap between the bands may be too wide or not be real.", "The sums over the modes are given whether or not the crystal survives to each temperature, and leave out anharmonicity and thermal expansion.", "An instability between the calculated wavevectors could be missed, as could a weak one to a uniform strain.", "The Debye temperature is that of a Debye spectrum with the same mean frequency, and can lie far from the usual one, which rests on the sound waves.", "Wavevectors q are in the reciprocal axes of the conventional cell.", "The values leave out spin–orbit coupling.", "The remaining notes are on the crystal's structure and ground state.", "With spin–orbit coupling a gap in r²SCAN+rVV10 is usually too narrow, so it needn't be nearer the real one than the gap without."], "caution": "Some of these results are doubtful; see the notes after them.", "structure": {"cell": {"a": 6.089, "c": 12.104}, "sites": [["Zn", "4a", 0, 0, 0], ["Ge", "4b", 0, 0, 0.5], ["Sb", "8d", 0.2455, 0.25, 0.125]], "relaxed_in": "r²SCAN+rVV10", "starting_structure": "a calculated one, made by putting other elements into a structure from the Materials Project or the Crystallography Open Database and relaxing it with the learned potential PET-OMat"}, "values": {"has_imaginary_modes": false, "highest_frequency_cm-1": 231, "optical_frequencies_at_gamma_cm-1": [52, 52, 78, 78, 78, 81, 141, 141, 159, 170, 170, 192, 200, 200, 206, 217, 218, 218, 224, 231, 231], "frequencies_at_zone_boundary_cm-1": {"q = (1/2, 1/2, 0)": [41, 41, 44, 44, 53, 53, 77, 77, 122, 122, 152, 152, 183, 183, 187, 187, 205, 205, 222, 222, 225, 225, 227, 227], "q = (0, 0, 1)": [48, 48, 49, 49, 54, 54, 57, 57, 101, 101, 160, 160, 182, 182, 197, 197, 201, 201, 221, 221, 224, 224, 231, 231], "q = (1/2, 0, 1/2)": [51, 53, 61, 62, 65, 70, 81, 84, 100, 108, 130, 137, 174, 180, 189, 198, 202, 202, 214, 216, 221, 225, 227, 230]}, "dispersion_cm-1": {"(ζ, 0, 0)": {"ζ = 0": [0, 0, 0, 52, 52, 78, 78, 78, 81, 141, 141, 159, 170, 170, 192, 200, 200, 206, 217, 218, 218, 224, 231, 231], "ζ = 1/4*": [31, 33, 50, 58, 61, 66, 71, 84, 86, 134, 135, 150, 175, 176, 184, 200, 201, 205, 216, 218, 220, 221, 230, 230], "ζ = 1/2*": [51, 52, 53, 57, 74, 77, 78, 80, 99, 119, 120, 140, 172, 185, 186, 200, 201, 203, 214, 216, 221, 225, 227, 230], "ζ = 3/4*": [52, 52, 54, 58, 60, 62, 63, 67, 105, 105, 140, 151, 178, 188, 195, 199, 200, 202, 218, 218, 222, 223, 229, 230], "ζ = 1": [48, 48, 49, 49, 54, 54, 57, 57, 101, 101, 160, 160, 182, 182, 197, 197, 201, 201, 221, 221, 224, 224, 231, 231]}, "(ζ, ζ, 0)": {"ζ = 0": [0, 0, 0, 52, 52, 78, 78, 78, 81, 141, 141, 159, 170, 170, 192, 200, 200, 206, 217, 218, 218, 224, 231, 231], "ζ = 1/8*": [19, 23, 39, 53, 60, 68, 73, 83, 85, 138, 139, 154, 172, 174, 188, 200, 201, 205, 216, 218, 219, 222, 230, 230], "ζ = 1/4*": [34, 44, 53, 54, 58, 72, 76, 78, 83, 140, 140, 144, 178, 178, 180, 200, 202, 202, 217, 219, 221, 221, 229, 229], "ζ = 3/8*": [44, 47, 47, 54, 56, 57, 63, 85, 101, 135, 148, 148, 176, 183, 185, 195, 203, 204, 220, 220, 223, 224, 227, 228], "ζ = 1/2": [41, 41, 44, 44, 53, 53, 77, 77, 122, 122, 152, 152, 183, 183, 187, 187, 205, 205, 222, 222, 225, 225, 227, 227]}, "(0, 0, ζ)": {"ζ = 0": [0, 0, 0, 52, 52, 78, 78, 78, 81, 141, 141, 159, 170, 170, 192, 200, 200, 206, 217, 218, 218, 224, 231, 231], "ζ = 1/4*": [16, 16, 27, 52, 52, 74, 74, 75, 77, 144, 144, 154, 172, 172, 194, 200, 200, 206, 218, 218, 218, 224, 230, 230], "ζ = 1/2*": [30, 30, 52, 52, 54, 66, 66, 67, 69, 140, 151, 152, 177, 177, 197, 199, 199, 205, 219, 219, 219, 225, 230, 230], "ζ = 3/4*": [42, 42, 50, 50, 59, 59, 59, 61, 79, 122, 157, 158, 181, 181, 198, 198, 200, 203, 220, 220, 222, 225, 230, 230], "ζ = 1": [48, 48, 49, 49, 54, 54, 57, 57, 101, 101, 160, 160, 182, 182, 197, 197, 201, 201, 221, 221, 224, 224, 231, 231]}}, "density_of_states": {"bin_width_cm-1": 20, "percent_of_modes": [0, 2, 17, 12, 4, 2, 8, 4, 4, 13, 15, 18]}, "mean_frequency_cm-1": 144, "mean_frequency_by_element_cm-1": {"Zn": 148, "Ge": 176, "Sb": 127}, "debye_temperature_of_the_mean_frequency_K": 277, "widest_gap_cm-1": 10, "branch_groups": [{"branches": 12, "range_cm-1": [0, 160], "kinetic_energy_percent": {"Sb": 67, "Zn": 19, "Ge": 14}}, {"branches": 6, "range_cm-1": [170, 206], "kinetic_energy_percent": {"Zn": 59, "Sb": 34}}, {"branches": 6, "range_cm-1": [214, 231], "kinetic_energy_percent": {"Ge": 64, "Sb": 33}}], "zero_point_energy_meV_per_atom": 26.9, "vibrational_free_energy_meV_per_atom": {"50 K": 26, "100 K": 20, "200 K": -3, "298 K": -38, "600 K": -187, "1000 K": -446}, "vibrational_entropy_J_per_K_mol_atoms": {"50 K": 6.0, "100 K": 15.1, "200 K": 29.1, "298 K": 38.4, "600 K": 55.4, "1000 K": 68.0}, "isochoric_heat_capacity_J_per_K_mol_atoms": {"50 K": 9.3, "100 K": 17.2, "200 K": 22.4, "298 K": 23.8, "600 K": 24.6, "1000 K": 24.8}, "isochoric_specific_heat_at_298_K_J_per_g_K": 0.249, "mean_on_site_force_constant_N_per_m": {"Zn": 99, "Ge": 154, "Sb": 147}, "rms_displacement_along_one_axis_at_298_K_Å": {"Zn": 0.118, "Ge": 0.101, "Sb": 0.101}, "rms_displacement_along_one_axis_at_0_K_Å": {"Zn": 0.049, "Ge": 0.043, "Sb": 0.039}, "rms_displacement_by_axis_at_298_K_Å": {"Zn": {"c": 0.119, "perpendicular to c": 0.118}, "Ge": {"c": 0.099, "perpendicular to c": 0.103}, "Sb": {"c": 0.102, "perpendicular to c": 0.101}}}, "ground_state": {"method": "r²SCAN+rVV10", "program": "dft", "energy_above_hull_meV_per_atom": 15, "magnetic_order": "none"}, "notes_on_the_results": {"notes": ["For the interpolation, each force constant is shared among its pair's periodic images, with weights that fall as the seventh power of their distance, and the shares are then adjusted to meet Born and Huang's conditions of rotational invariance and zero stress. That leaves the modes at the superlattice's own wavevectors as they were calculated.", "With so small a gap the electrons are smeared by 0.15 eV, as a metal's are, which can put some of them across it.", "The zone's boundary is listed only where a wave doubles the cell. The softest mode there has 62% of its kinetic energy on Sb, 23% on Zn and 15% on Ge. Zn moves furthest.", "The dispersion's lines are in the reciprocal axes of the conventional cell, and run from Γ up to the wave that doubles the primitive cell. A point with * is interpolated, which is least sure for the lowest branches, and can make a real mode imaginary, or an imaginary one real. Without the LO–TO splitting, its longitudinal modes may be too low at ζ = 0, and any interpolated point is less sure.", "The remaining notes are on the crystal's structure and ground state.", "In r²SCAN+rVV10, a gap as narrow as this crystal's is often half the real one, or less."]}, "run_times": {"this_property": ["r²SCAN+rVV10 single point (8 atoms, 8×8×8 k-mesh): 42 s on 4 vCPUs (AMD EPYC).", "r²SCAN+rVV10 single point, 31 runs: from 25 s (8 atoms, 8×8×8 k-mesh) to 1.8 min (16 atoms, 256 k-points) on 16 vCPUs (AMD EPYC), summing to 32 min.", "phonopy, phonon spectrum and thermal properties from given force constants (8 atoms): 2 s on 4 vCPUs (AMD EPYC).", "phonopy, phonon spectrum and thermal properties from given force constants (8 atoms): 1 s on 1 vCPU (Intel Xeon).", "phonopy, phonon density of states from given force constants (8 atoms): 1 s on 1 vCPU (Intel Xeon).", "phonopy, phonon dispersion from given force constants (8 atoms): 1 s on 1 vCPU (Intel Xeon).", "Together these used 8.7 vCPU-hours."]}}